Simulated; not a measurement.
{"formula": "TiCrAg", "space_group": "P4/nmm", "property": "magnetocrystalline anisotropy and orbital moments", "method": {"name": "r²SCAN with spin–orbit coupling, in the projected form, by second variation, summed by tetrahedra", "program": "dft", "known_error": "On 20 ferromagnetic metals in our tests, given their measured structures and orders, it had the measured easy direction for 16 and the anisotropy constant within a factor of two for 10, but another order can reverse its sign. r²SCAN has no unique form for spins that can tilt. On 60 random magnets with small cells, in the DFT code but with smearing, older PAW data and coarser k-meshes, the spin–orbit part in its multicollinear form, which we trust less, differed from the projected form's by a median of 21%, and had the other sign for 6. In the projected form, second variation came within 10% of self-consistent runs for 56 of the 58 of those that had both."}, "notes": ["In the calculated order, spins are opposed in all of the Cr–Cr pairs at 2.50 Å and in none at 2.92 Å. The real crystal's pattern can be another.", "The anisotropy is for 0 K, and includes the dipolar energy. We haven't tested the orbital moments against measurements.", "The remaining notes are on the crystal's structure and ground state.", "r²SCAN puts the magnetic metals Cr, Fe and Co too low in energy beside many of their compounds, so one that has been made can seem unstable, most of all where that element is among its competing phases.", "r²SCAN can give a metal moments that are too large, or that the real one lacks, and can choose the wrong order."], "values": {"anisotropy_constant_MJ_per_m3": -0.1, "anisotropy_energy_meV_per_magnetic_atom": -0.029, "easy_plane_at_right_angles_to": "c", "direction_is_clear_of_the_k_point_error": true, "orbital_moments_μB": {"spins along c": {"Ti": -0.005, "Cr": -0.012}, "spins along a": {"Ti": -0.004, "Cr": -0.012}}}, "structure": {"origin_choice": 2, "cell": {"a": 2.924, "c": 11.03}, "sites": [["Ti", "2c", 0.25, 0.25, 0.2195], ["Cr", "2c", 0.25, 0.25, 0.9361], ["Ag", "2c", 0.25, 0.25, 0.5929]], "relaxed_in": "r²SCAN", "starting_structure": "a calculated one from the Alexandria database"}, "ground_state": {"method": "r²SCAN", "program": "dft", "energy_above_hull_meV_per_atom": 46, "magnetic_order": "antiferromagnetic"}, "notes_on_the_results": {"notes": ["Spin–orbit coupling is added to the collinear state by second variation. In r²SCAN the spin moments within atomic spheres are Ti ±0.64, Cr ±2.27 μB. The magnetic atoms are taken to be those of Cr.", "The spins lie in the plane at right angles to c. Along c they cost 0.0294 meV per magnetic atom more, so K = −0.100 MJ/m³, to within about 0.050 from the k-points and how they are summed.", "In meV per magnetic atom, the energy along a less that along c is made of +0.0053 from spin–orbit coupling in second variation with smearing, +0.0009 from removing the smearing and −0.0355 from the dipolar fields between the atoms (without a sample's shape). Half the change in each element's spin–orbit energy is Ti +0.0040, Cr −0.0048, Ag +0.0058. That splits what two elements cause together equally between them, and would add up to the first part if second order were exact.", "Orbital moments are means over a site's atoms, projected on orthogonalised (Löwdin) atomic orbitals, in second variation, and positive where parallel to the atom's spin.", "The dipolar part is summed over the spin density of the run without spin–orbit coupling. It leaves out each atom's field on itself, taking an atom to be all the points that lie nearest to it. With touching spheres as the atoms, it would be −0.0357 meV per magnetic atom, in place of −0.0355.", "In its projected form, r²SCAN sees the spin density only along the direction that is being tested, so a tilt of the spins away from that direction has no exchange field.", "The finest k-mesh has 3,200 points. The directions' energies are summed on it by tetrahedra, which have no smearing but converge more slowly with the k-mesh. The density, the spin and orbital moments and the elements' shares have a Gaussian smearing of 0.1 eV. The PAW data and the cutoff, of 528 eV, are the defaults of the DFT code."]}, "run_times": {"this_property": ["r²SCAN single point (6 atoms, 400 k-points, spin-polarised): 21 s on 4 vCPUs (Intel Xeon).", "NumPy and SciPy, dipolar sum over the spin density: 3 s on 4 vCPUs (Intel Xeon).", "r²SCAN single point with force-theorem magnetic anisotropy, continued from the converged state (6 atoms, 400 k-points, 3,200-point k-mesh for the non-self-consistent bands, spin-polarised): 3.3 min on 4 vCPUs (Intel Xeon).", "Together these used 15 vCPU-minutes."]}}